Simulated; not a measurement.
{"formula": "Ag3NiF7", "space_group": "C2/m", "property": "magnetic ground state among collinear orders", "method": {"name": "r²SCAN+U (U = 2.4 eV on Ni)", "program": "dft", "known_error": "On oxides and halides with a U in our tests, it told rightly whether a magnet has a net moment or is an antiferromagnet in 158 of 184, missed measured ordered moments by 0.3 μB on average, and gave an order to 10 of 11 that really have none. Its competing phases and elements may have used one too. Put on one zero, their energies agreed within 0.13 meV per atom in nine of ten, but about one magnetic run in fifty ended in another state."}, "notes": ["The moments are spins alone, and a site's is that within a sphere whose radius is about 0.4 of its atom's shortest bond.", "A label such as Ag1 counts that element's sites, in the structure's order."], "caution": "Some of these results are doubtful; see the notes after them.", "values": {"magnetic_order": "antiferromagnetic", "kind_of_order_is_decided_in_this_method": true, "net_moment_μB_per_formula_unit": 0.0, "site_moments_μB": {"Ag1": [0.5, -0.5], "Ag2": [0.24, -0.24, 0.18, -0.18], "Ni": [1.68, -1.68], "F2": [0.07, -0.07], "F3": [0.03, -0.03]}, "list_of_orders": [{"order": "the ground state's order (spins opposed in half of the Ag1–Ni pairs at 3.47 Å, all at 3.93 Å and all at 5.50 Å)", "energy_meV_per_magnetic_atom": -45}, {"order": "spins opposed in none of the Ag1–Ni pairs at 3.47 Å, all at 3.93 Å and none at 5.50 Å", "energy_meV_per_magnetic_atom": -40}, {"order": "spins opposed in none of the Ag1–Ni pairs at 3.47 Å, all at 3.93 Å and all at 5.50 Å", "energy_meV_per_magnetic_atom": -40}, {"order": "spins opposed in half of the Ag1–Ni pairs at 3.47 Å, all at 3.93 Å and none at 5.50 Å", "energy_meV_per_magnetic_atom": -36}, {"order": "parallel spins", "energy_meV_per_magnetic_atom": 0}]}, "structure": {"cell": {"a": 7.875, "b": 6.911, "c": 6.232, "beta": 119.62}, "sites": [["Ag", "2a", 0, 0, 0], ["Ag", "4h", 0, 0.3045, 0.5], ["Ni", "2b", 0, 0.5, 0], ["F", "2c", 0, 0, 0.5], ["F", "4i", 0.2868, 0, 0.0803], ["F", "8j", 0.1112, 0.2891, 0.2467]], "relaxed_in": "r²SCAN+U (U = 2.4 eV on Ni)", "starting_structure": "a calculated one from the Alexandria database"}, "ground_state": {"method": "r²SCAN+U", "program": "dft", "energy_above_hull_meV_per_atom": 56}, "notes_on_the_results": {"notes": ["By their coarse meshes of k-points, the list's energies can be several meV off.", "Spins are opposed in half of the Ag1–Ni pairs at 3.46 Å and in all at 3.94 Å. The spins form (210) layers 1.5 Å apart, two up and two down. The pairs that F bridges at over 140° are Ag–F–Ni at 3.94 Å (155°), all opposed; and Ag–F–Ag at 4.21 Å (180°), all opposed.", "This is the lowest state found from 16 collinear starts. The list's distances and energies, per magnetic atom, are from rougher runs with fewer k-points, on the structure relaxed from parallel spins. With the two compared states relaxed and with the full k-points, this state lies 57 meV per magnetic atom below parallel spins. The list leaves out further states, from −33 up. The atoms that count as magnetic here are 1/3 of the Ag and all of the Ni.", "The electrons with a U may settle in several states, and this is the lowest that a search found in this cell.", "The crystal has moments on Ag, which has no U, and in our tests on such compounds so narrow a gap in r²SCAN+U was typically a seventh of HSE06's."]}}